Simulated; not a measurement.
{"formula": "La2Au3Sn", "space_group": "Pmm2", "property": "relaxed structure and formation energy", "method": {"name": "r²SCAN", "program": "our DFT code", "known_error": "On alloys and other crystals with few anions or none in our tests, it missed measured formation enthalpies by 0.05 eV per atom and volumes by 1.5% on average. Its competing phases and elements may have used any of our builds. Put on one zero, their energies agreed within 0.13 meV per atom in nine of ten, but about one magnetic run in fifty ended in another state."}, "notes": ["A learned potential took the relaxation's first steps, and DFT finished it. No distortion of lower symmetry was looked for, except any that an order of spins or orbitals brings, so the crystal may be unstable against one.", "The values with spin–orbit coupling rest on a further run, with no atom moved. All the others leave it out. In our tests on six compounds, our DFT code and VASP differed by 0.01 eV per atom on average in the coupling's effect on the formation energy.", "The hull is built from a list of measured and predicted phases of these elements, in the same method. Most of those were relaxed by a learned potential and then loosely by DFT, which in a few left the potential's cell as it was.", "In our tests the cohesive energies of 22 transition metals missed by 0.4 eV per atom on average, and a compound carries its elements' errors in proportion.", "The states at the Fermi level are averaged over about 0.1 eV.", "A label such as La1 counts that element's sites, in the structure's order.", "The formation energy is relative to double hcp La, fcc Au and grey Sn.", "Our list of phases has no other structure of this formula, so none was compared.", "r²SCAN puts grey tin, the reference for Sn, about 0.1 eV per atom too far below white tin, the metal (against the real difference in Mehl et al., arXiv:2010.07168). So a metal's formation energy can be about 0.1 eV too high for each Sn atom, as our fit to measured intermetallics also finds, with a wide scatter. That changes its energy above the hull only where elemental Sn is a competing phase."], "values": {"formation_energy_eV_per_atom": -0.903, "energy_above_hull_meV_per_atom": 17, "cohesive_energy_eV_per_atom": 4.47, "band_gap_eV": 0.0, "states_at_fermi_level_per_eV_per_atom": 0.55, "unenhanced_sommerfeld_coefficient_mJ_per_K2_per_mol_of_atoms": 1.31, "density_g_per_cm3": 10.86, "volume_Å3_per_atom": 25.17, "magnetic_order": "none", "formation_energy_with_spin_orbit_eV_per_atom": -0.923, "band_gap_with_spin_orbit_eV": 0.0, "states_at_fermi_level_with_spin_orbit_per_eV_per_atom": 0.54, "dimensions_of_bonding": 3, "is_polar": true, "nearest_neighbours_Å": {"Au–Sn": 2.74, "Au–Au": 2.78, "La–Au": 3.25}, "neighbours": {"La1": "8 Au (4 at 3.25, 2 at 3.29 and 2 at 3.56 Å), 4 Sn at 3.43 Å and 2 La at 3.78 Å", "La2": "10 Au (4 at 3.27, 2 at 3.33 and 4 at 3.38 Å), 2 Sn at 3.48 Å and 2 La at 3.78 Å", "Au1": "3 Au (1 at 2.78 and 2 at 2.79 Å) and 6 La (4 at 3.27 and 2 at 3.29 Å)", "Au2": "2 Sn at 2.74 Å, 1 Au at 2.78 Å and 6 La (4 at 3.38 and 2 at 3.56 Å)", "Au3": "2 Au at 2.79 Å, 1 Sn at 2.82 Å and 6 La (4 at 3.25 and 2 at 3.33 Å)", "Sn": "3 Au (2 at 2.74 and 1 at 2.82 Å) and 6 La (4 at 3.43 and 2 at 3.48 Å)"}, "shortest_distances_of_other_pairs_Å": {"Sn–Sn": 3.78}, "lowest_mixture_of_other_formulas": [{"formula": "LaAuSn", "space_group": "P6_3mc", "share_of_atoms": 0.5, "formation_energy_eV_per_atom": -0.956, "structure_is_from": "the Materials Project"}, {"formula": "LaAu2", "space_group": "P6/mmm", "share_of_atoms": 0.5, "formation_energy_eV_per_atom": -0.885, "structure_is_by_analogy": true}], "energy_above_that_mixture_meV_per_atom": 17}, "structure": {"cell": {"a": 3.78, "b": 4.712, "c": 8.481}, "sites": [["La", "1a", 0, 0, 0], ["La", "1b", 0, 0.5, 0.4644], ["Au", "1c", 0.5, 0, 0.3172], ["Au", "1c", 0.5, 0, 0.6444], ["Au", "1d", 0.5, 0.5, 0.1412], ["Sn", "1d", 0.5, 0.5, 0.8087]], "relaxed_in": "r²SCAN", "before_relaxation": {"source": "a calculated one from the Alexandria database", "space_group": "Pmm2", "cell": {"a": 3.736, "b": 4.766, "c": 8.535}, "sites": [["La", "1a", 0, 0, 0], ["La", "1b", 0, 0.5, 0.4643], ["Au", "1c", 0.5, 0, 0.317], ["Au", "1c", 0.5, 0, 0.6456], ["Au", "1d", 0.5, 0.5, 0.1418], ["Sn", "1d", 0.5, 0.5, 0.8093]]}}, "notes_on_the_results": {"notes": ["The relaxed crystal is itself among the listed phases, one from Alexandria.", "No lower state came from starting with parallel or opposed spins."]}, "run_times": {"relaxation_and_ground_state": ["The learned potential PET-MAD, first guess at the structure, which DFT may not use (6 atoms): 15 s on 4 vCPUs (AMD EPYC).", "Our DFT code, r²SCAN single point, 12 runs: from 8 s (6 atoms, 216 k-points, light settings) to 59 s (12 atoms, 108 k-points, spin-polarised, light settings) on 4 vCPUs, summing to 5.6 min.", "Our DFT code, r²SCAN relaxation, 2 runs (6 atoms): 34 s (576 k-points, 4 steps) and 38 s (252 k-points, 5 steps) on 4 vCPUs.", "Our DFT code, r²SCAN single point with band energies (6 atoms, 288 k-points, bands at 275 k-points): 47 s on 4 vCPUs (Intel Xeon 6975P-C).", "Our DFT code, r²SCAN single point with density of states (6 atoms, 120 k-points, 960-point k-mesh for the density of states): 31 s on 4 vCPUs (Intel Xeon 6975P-C).", "Our DFT code, r²SCAN+SOC single point with density of states (6 atoms, 120 k-points, 960-point k-mesh for the density of states): 4 s on one H100 GPU.", "Together these used 34 vCPU-minutes and 4 s of an H100."]}}